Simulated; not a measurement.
{"formula": "Ti3Ta3N", "space_group": "Fd-3m", "property": "optical response and colour of a metal", "method": {"name": "r²SCAN", "program": "dft", "known_error": "In our tests on 21 metals, its reflectance near 633 nm missed the measured one by 4 percentage points in the median, but by 19 to 28 in copper, TiN and AuAl₂, and in an earlier test by 38 in VN."}, "notes": ["The spectrum is that of independent particles, without local fields or spin–orbit coupling. The free electrons' damping isn't calculated, but taken as 0.1 eV. The transitions between bands are smeared by 0.1 eV, and their lifetimes, which would smooth peaks and dips, are left out.", "A reflectance is a flat surface's at normal incidence, and the colour is that of its mirror reflection in daylight. They and ε are means over polarisations. The film is free-standing and has that mean ε, and the sunlight is AM1.5G. The sphere is far smaller than the wavelength, and a value for a range is a mean over photon energy.", "The lowest plasmon is taken as the first energy at which ε₁ rises through zero with an ε₂ under 2, or under 5 if that zero is sharp. The strongest peak of energy loss can lie far higher. Over 8 eV ε₁ often grazes zero, so the plasmon can be many eV wide, and another zero could have counted. Its energy hasn't been tested against measurement."], "values": {"unscreened_plasma_energy_of_free_electrons_eV": 2.04, "lowest_plasmon_eV": 20.34, "interband_onset_eV": null, "reflectance_percent": {"450 nm": 57, "550 nm": 59, "633 nm": 58, "650 nm": 57}, "permittivity_at_633_nm": {"ε1": 1.1, "ε2": 27}, "interband_ε2": {"0.5 eV": 119, "0.75 eV": 67, "1 eV": 53, "1.25 eV": 41, "1.5 eV": 33, "2 eV": 27, "3 eV": 19, "5 eV": 10}, "colour_CIELAB": {"L*": 81, "a*": 0, "b*": 1, "C*": 1}, "sunlight_absorbed_by_an_opaque_piece_percent": 37, "daylight_through_a_10_nm_film_percent": 17, "absorption_of_a_small_sphere_in_water_um2_per_um3": {"400 to 700 nm": 12, "700 to 1350 nm": 4.1}, "mean_interband_ε2_from_800_to_2500_nm": 57}, "structure": {"origin_choice": 2, "cell": {"a": 12.057}, "sites": [["Ti", "48f", 0.4455, 0.125, 0.125], ["Ta", "16c", 0, 0, 0], ["Ta", "32e", 0.2135, 0.2135, 0.2135], ["N", "16d", 0.5, 0.5, 0.5]], "relaxed_in": "r²SCAN", "starting_structure": "a guess, made by putting other elements into a known structure and scaling its cell"}, "ground_state": {"method": "r²SCAN", "program": "dft", "energy_above_hull_meV_per_atom": 321, "magnetic_order": "none"}, "notes_on_the_results": {"notes": ["The mean ε₁ first rises through zero at 1.78 eV, but with an ε₂ of 25 that is too damped to count as a plasmon. The lowest zero that is sharp, or has little loss, is the plasmon at 20.34 eV.", "The mean ε₂ of the transitions between bands is already over 1 at 0.3 eV, the lowest energy that is looked at, so no onset is given. A clear window, in which it stays under 1 just above the plasmon, is looked for only where the plasmon lies under 5 eV.", "The absorption of a small sphere of it in water has no strong, clear peak between 0.5 and 5 eV, but rises to 51 μm² per μm³ by 5 eV. The sphere's plasmon needs ε₁ near −3.5 and a small ε₂."]}, "run_times": {"this_property": ["r²SCAN single point with independent-particle optics (28 atoms, 5×5×5 k-mesh, 414 bands, k·p interpolation between the k-points): 3.0 min on 4 vCPUs (AMD EPYC)."]}}